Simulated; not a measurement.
{"formula": "ScMgIn", "space_group": "P6_3/mmc", "property": "plasma frequency and Fermi velocity", "method": {"name": "r²SCAN", "program": "The DFT code and BoltzTraP2 26.3.1", "known_error": "In our tests on 28 metals, its plasma frequencies missed the measured ones by 13% in the median and were mostly too high, most of all in the magnets Fe and FeSn, at 1.7 and 2.6 times the measured."}, "notes": ["BoltzTraP2 interpolated the bands from 320 irreducible k-points. The sums over the Fermi surface are at 300 K, without spin–orbit coupling. The plasma frequency is Drude's, unscreened. All electrons are taken to have one mean free path λ, which isn't calculated. Correlations that make electrons heavier are left out.", "These are the figures of the magnetic order that is given, and can change much with that order."], "caution": "The crystal's structure or ground state is in some doubt; see the notes after the results.", "values": {"plasma_frequency_eV": 3.59, "rms_fermi_velocity_1e5_m_per_s": 3.98, "resistivity_times_mean_free_path_1e-16_ohm_m2": 16.9, "lowest_plasma_frequency_eV": 3.46, "highest_plasma_frequency_eV": 3.85, "resistivity_times_mean_free_path_along_best_axis_1e-16_ohm_m2": 14.5, "resistivity_times_mean_free_path_along_worst_axis_1e-16_ohm_m2": 18.4, "spin_polarisation_of_current_percent": -13}, "structure": {"cell": {"a": 4.843, "c": 6.568}, "sites": [["Sc", "2a", 0, 0, 0], ["Mg", "2c", "1/3", "2/3", 0.25], ["In", "2d", "1/3", "2/3", 0.75]], "relaxed_in": "r²SCAN", "starting_structure": "a calculated one from the Alexandria database"}, "ground_state": {"method": "r²SCAN", "program": "dft", "energy_above_hull_meV_per_atom": 4, "magnetic_order": "ferromagnetic", "kind_of_order_is_decided_in_this_method": false}, "notes_on_the_results": {"notes": ["The plasma frequency is 3.46 eV in the ab plane and 3.85 along c, with a root mean square of 3.59.", "The resistivity times λ is 18.4 × 10⁻¹⁶ Ω m² in the ab plane and 14.5 along c, with a harmonic mean of 16.9.", "The mean plasma frequency is 2.37 eV for the majority spin and 2.70 eV for the minority spin, which add in squares. In these sums the two spins have 0.26 and 0.44 states per eV and atom, with root-mean-square velocities of 4.30 and 3.77 × 10⁵ m/s. With one relaxation time, the current's spin polarisation is 13%, in favour of the minority spin.", "The remaining notes are on the crystal's structure and ground state.", "Learned potentials relaxed some other structures of this formula and put them higher, and DFT didn't calculate them, so one may still be lower.", "The magnetic order is undecided, since the lowest states are too close to rank with confidence. DFT often gives a metal weak moments that the real one lacks, so this one's may not be real."]}, "run_times": {"this_property": ["r²SCAN single point with band energies (6 atoms, 800 k-points, bands at 56 k-points, spin-polarised): 47 s on 4 vCPUs (AMD EPYC).", "r²SCAN single point with band energies, 4 runs (6 atoms, 800 k-points, spin-polarised): from 9 s (bands at 144 k-points) to 16 s (bands at 320 k-points) on 16 vCPUs (AMD EPYC), summing to 56 s.", "BoltzTraP2, band interpolation and Boltzmann transport, 3 runs (6 atoms, 10 bands): from 10 s (56 irreducible k-points) to 13 s (144 irreducible k-points) on 4 vCPUs (AMD EPYC), summing to 33 s.", "Together these used 20 vCPU-minutes."]}}